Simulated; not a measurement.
{"formula": "GaGeV8S16", "space_group": "P-4m2", "property": "a calculation that gave no result", "of": {"calculation": "magnetocrystalline anisotropy", "settings": {"functional": "r2SCAN", "self-consistent": false}}, "method": {"name": "magnetocrystalline anisotropy, for the crystal as relaxed in r²SCAN", "program": "dft"}, "notes": ["The remaining notes are on the crystal's structure and ground state.", "r²SCAN can choose the wrong magnetic order, or give one to a crystal that really has none."], "caution": "The crystal's structure or ground state is in some doubt; see the notes after the results.", "structure": {"cell": {"a": 6.9, "c": 9.719}, "sites": [["Ga", "1a", 0, 0, 0], ["Ge", "1c", 0.5, 0.5, 0.5], ["V", "4j", 0.2169, 0, 0.3924], ["V", "4k", 0.2901, 0.5, 0.8956], ["S", "4j", 0.2535, 0, 0.6262], ["S", "4j", 0.2745, 0, 0.1337], ["S", "4k", 0.2348, 0.5, 0.6357], ["S", "4k", 0.2434, 0.5, 0.1289]], "relaxed_in": "r²SCAN", "starting_structure": "a calculated one from the Materials Project"}, "ground_state": {"method": "r²SCAN", "program": "dft", "energy_above_hull_meV_per_atom": 2, "magnetic_order": "ferrimagnetic"}, "notes_on_the_results": {"notes": ["The anisotropy is not settled, since the spins' response to spin–orbit coupling comes out unstable. An unstable response may be the method's fault, or the calculated collinear order may be no minimum.", "The remaining notes are on the crystal's structure and ground state.", "In its magnetic order, a distortion strains the crystal by up to 0.3% and shifts atoms by up to 0.03 Å, which is averaged out in the structure that is given.", "Calculated moments can open a gap as narrow as this crystal's in one that is really a metal, as r²SCAN's do in TaSe₂, though a real gap may also be wider."]}, "run_times": {"this_calculation": ["r²SCAN single point with force-theorem magnetic anisotropy, stopped by an error, 3 runs (26 atoms, 32 k-points, spin-polarised): 2.0 to 7.7 min each on 16 vCPUs (AMD EPYC), summing to 12 min."]}}